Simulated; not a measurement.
{"series": "Te in place of P at the dislocations of InP", "what_changes": "the dislocation", "about": "These values are gathered from the members' own records, and the series may have further members that aren't given here. A pair of members is compared in the methods that have both. The methods disagree on it if two put it in opposite orders, each by more than any stated margin, and it's otherwise too close to tell if one is within that margin. Signs are counted likewise. A percentage is null where the mean size is within the margin. Agreement between methods doesn't show that they're right.", "quantities": [{"quantity": "the binding energy at the best place found, with the Fermi level at mid-gap unless a note says otherwise, in eV (positive for attraction)", "methods_and_checks": ["Plane-wave PAW DFT, on periodic arrays of dislocations 1 to 4 nm apart. r²SCAN relaxed the structures, and the other methods are single points. This kind of calculation missed its small check against measurements. In Si, r²SCAN binds neutral O 44% and neutral B 90% more strongly than measured, and neutral Au 53% more weakly, though measurements average over sites. A weaker check of sites, mostly against images of nitride alloys, passed with 9 of 10: in eight cases in GaN, AlN and diamond (four from one experiment) r²SCAN puts the solute on the observed side of the core, as its size alone would, and in GaN it picks the dislocation that gathers more Al, but not the one that gathers more Mg. Binding energies in other hosts, and the charge levels, are unchecked."], "members": [{"member": "30° Shockley partial (In core)", "note": "Its charge is +1 at the core and +1 in the perfect crystal. Its Fermi level is 65% of the way up the gap. Its record lists doubts.", "r²SCAN": 0.38, "HSE06": 0.38, "dielectric-dependent r²SCAN hybrid": 0.39}, {"member": "30° Shockley partial (P core)", "note": "Its charge is +1 at the core and +1 in the perfect crystal. Its record lists doubts.", "r²SCAN": 0.1, "HSE06": 0.1, "dielectric-dependent r²SCAN hybrid": 0.1}, {"member": "90° Shockley partial (In core; double period)", "note": "Its charge is +1 at the core and +1 in the perfect crystal. Its Fermi level is 64% of the way up the gap. Its record lists doubts."}, {"member": "90° Shockley partial (P core; double period)", "note": "Its charge is +1 at the core and +1 in the perfect crystal. Its record lists doubts.", "r²SCAN": -0.01, "HSE06": -0.01, "dielectric-dependent r²SCAN hybrid": -0.01}, {"member": "perfect 60° dislocation (In core)", "note": "Its charge is +1 at the core and +1 in the perfect crystal. Its record lists doubts.", "r²SCAN": 0.41, "HSE06": 0.42, "dielectric-dependent r²SCAN hybrid": 0.43}, {"member": "perfect 60° dislocation (P core)", "note": "Its charge is +1 at the core and +1 in the perfect crystal. Its Fermi level is 63% of the way up the gap. Its record lists doubts.", "r²SCAN": 0.44, "HSE06": 0.45, "dielectric-dependent r²SCAN hybrid": 0.44}, {"member": "Lomer edge dislocation (In core)", "note": "Its charge is +1 at the core and +1 in the perfect crystal. Its record lists doubts.", "r²SCAN": 0.94, "HSE06": 0.97, "dielectric-dependent r²SCAN hybrid": 0.98}, {"member": "perfect screw dislocation (glide set)", "note": "Its charge is +1 at the core and +1 in the perfect crystal.", "r²SCAN": 0.36, "HSE06": 0.36, "dielectric-dependent r²SCAN hybrid": 0.36}]}]}